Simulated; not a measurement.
{"formula": "Ag3PS4", "space_group": "Pmn2_1", "property": "orbital make-up of the electronic states", "method": {"name": "r²SCAN, with Löwdin's projections of the states", "program": "our DFT code", "known_error": "In our tests on 61 crystals, our DFT code and VASP agreed within 0.05 eV on a centre and 1 point on a share nine times in ten, but another choice of orbitals often changes a share by 10 to 60% of itself, and typically moves a centre by 0.1 eV, or by 0.3 for an early metal's d and 0.7 for a metal's p."}, "notes": ["Our DFT code projects the states on free atoms' orbitals, made orthogonal by Löwdin's method, and our own script averages over energy, so counts and shares are approximate.", "A shell's centre is the mean energy of the middle 80% of its filled states, over all its element's atoms, and its marks are the means around their 10% and 90% points. Its count includes its share of the bonds, so a formally empty shell has one too.", "Energies are from the valence-band top, and states are counted down to −12 eV, or −17 for P 3p and S 3p. A shell may have gaps between its marks, so its centre is a mean and needn't be a level. Weight in a distant band can pull a mark far out, and the centre too.", "The shares of the highest filled and the lowest empty state are means over any states that are degenerate with them. Those within 0.3 eV can differ, since a flatter band nearby can outweigh that state.", "The remaining notes are on the crystal's structure and ground state.", "r²SCAN puts Cu's and Ag's filled d levels too high, so such a compound's gap is typically 0.6 to 1.1 eV too narrow, and can close."], "caution": "Some of these results are doubtful; see the notes after them.", "structure": {"cell": {"a": 7.638, "b": 6.907, "c": 6.51}, "sites": [["Ag", "2a", 0, 0.1479, 0], ["Ag", "4b", 0.2234, 0.2996, 0.4452], ["P", "2a", 0, 0.8054, 0.4688], ["S", "2a", 0, 0.0763, 0.6011], ["S", "2a", 0, 0.8084, 0.1543], ["S", "4b", 0.2202, 0.6568, 0.567]], "relaxed_in": "r²SCAN", "starting_structure": "a measured one from the Crystallography Open Database"}, "values": {"filled_shells": {"Ag 4d": {"electrons_per_atom": 9.8, "centre_eV": -3.33, "lower_mark_eV": -4.6, "upper_mark_eV": -1.6}, "P 3p": {"electrons_per_atom": 2.8, "centre_eV": null, "lower_mark_eV": null, "upper_mark_eV": -3.6}, "S 3p": {"electrons_per_atom": 4.7, "centre_eV": -3.43, "lower_mark_eV": -6.7, "upper_mark_eV": -0.7}}, "shares_within_0.3_eV_of_the_valence_band_top_percent": {"S 3p": 70, "Ag 4d": 27, "the rest": 3}, "shares_within_0.3_eV_of_the_conduction_band_bottom_percent": {"S 3p": 16, "Ag 4d": 2, "P 3p": 1, "the rest": 81}, "shares_of_the_highest_filled_state_percent": {"S 3p": 73, "Ag 4d": 26, "the rest": 1}, "shares_of_the_lowest_empty_state_percent": {"S 3p": 10, "Ag 4d": 2, "P 3p": 1, "the rest": 88}}, "ground_state": {"method": "r²SCAN", "program": "our DFT code", "energy_above_hull_meV_per_atom": 0, "magnetic_order": "none"}, "notes_on_the_results": {"notes": ["Part of P 3p lies far down, among the s bands, which pull its lower mark down to −13.7 eV, and can pull its centre too, which comes out at −8.29 eV, so neither is given as a value.", "The rest of the states lies in shells that aren't named, such as most elements' outer s, or in no orbital, as between the atoms. At the conduction-band bottom it is so large that the named shells are a poor description. Most metals' empty p shells aren't projected on, so their neighbours' counts and shares take in part of that weight."]}, "run_times": {"this_property": ["Our DFT code, r²SCAN single point with density of states (16 atoms, 4×4×4 k-mesh, 576-point k-mesh for the density of states): 86 s on 16 vCPUs (Intel Xeon)."]}}